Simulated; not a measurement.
{"formula": "Na10SrSi12", "space_group": "I-43m", "property": "relaxed structure and formation energy", "method": {"name": "r²SCAN", "program": "dft", "known_error": "On alloys and other crystals with few anions or none in our tests, it missed measured formation enthalpies by 0.05 eV per atom and volumes by 1.5% on average. Its competing phases and elements may have used any of our builds. Put on one zero, their energies agreed within 0.13 meV per atom in nine of ten, but about one magnetic run in fifty ended in another state."}, "notes": ["A learned potential took the relaxation's first steps, and DFT finished it. No distortion of lower symmetry was looked for, except any that an order of spins or orbitals brings, so the crystal may be unstable against one.", "The hull is built from a list of measured and predicted phases of these elements, in the same method. Most of those were relaxed by a learned potential and then loosely by DFT, which in a few left the potential's cell as it was.", "A label such as Na1 counts that element's sites, in the structure's order.", "The formation energy is relative to bcc Na, fcc Sr (ferromagnetic in r²SCAN, unlike the real metal; the moments lower that metal by about 8 meV per Sr atom) and diamond Si.", "Our list of phases has no other structure of this formula, so none was compared.", "The gap in r²SCAN is typically 20 to 30% too narrow, by our tests."], "values": {"formation_energy_eV_per_atom": -0.054, "energy_above_hull_meV_per_atom": 61, "cohesive_energy_eV_per_atom": 3.04, "band_gap_eV": 1.16, "gap_is_direct": false, "least_direct_gap_eV": 1.25, "density_g_per_cm3": 2.04, "volume_Å3_per_atom": 23.21, "magnetic_order": "none", "dimensions_of_bonding": 3, "is_polar": false, "nearest_neighbours_Å": {"Si–Si": 2.5, "Sr–Si": 2.96, "Na–Si": 3.08}, "neighbours": {"Na1": "9 Si (3 at 3.11 and 6 at 3.21 Å), 1 Sr at 3.54 Å and 6 Na at 3.72 Å", "Na2": "4 Si at 3.08 Å and 8 Na (4 at 3.61 and 4 at 3.72 Å)", "Sr": "12 Si at 2.96 Å and 4 Na at 3.54 Å", "Si": "3 Si (1 at 2.50 and 2 at 2.54 Å), 1 Sr at 2.96 Å and 5 Na (2 at 3.08, 1 at 3.11 and 2 at 3.21 Å)"}, "lowest_mixture_of_other_formulas": [{"formula": "NaSi", "space_group": "C2/c", "share_of_atoms": 0.783, "formation_energy_eV_per_atom": -0.069, "structure_is_from": "the Materials Project"}, {"formula": "NaSrSi3", "space_group": "P2_1/m", "share_of_atoms": 0.217, "formation_energy_eV_per_atom": -0.283, "structure_is_by_analogy": true}], "energy_above_that_mixture_meV_per_atom": 61}, "structure": {"cell": {"a": 10.22}, "sites": [["Na", "8c", 0.2001, 0.2001, 0.2001], ["Na", "12d", 0.25, 0.5, 0], ["Sr", "2a", 0, 0, 0], ["Si", "24g", 0.0866, 0.0866, 0.7374]], "relaxed_in": "r²SCAN", "before_relaxation": {"source": "a guess, made by putting other elements into another crystal's structure, and relaxing or resizing it with learned potentials", "space_group": "I-43m", "cell": {"a": 10.213}, "sites": [["Na", "8c", 0.1989, 0.1989, 0.1989], ["Na", "12d", 0.25, 0.5, 0], ["Sr", "2a", 0, 0, 0], ["Si", "24g", 0.0892, 0.0892, 0.737]]}}, "notes_on_the_results": {"notes": ["The relaxed crystal is itself among the listed phases, one built by analogy with a form of Na₁₀SrSn₁₂.", "No moments survive from a start with parallel spins.", "The band gap is indirect, from a point near k = (0.13, 0, 0) to N. The least direct gap lies at N. Here k is in the reciprocal axes of the conventional cell."]}, "run_times": {"relaxation_and_ground_state": ["The learned potential PET-MAD, first guess at the structure, which DFT may not use (23 atoms): 18 s on 4 vCPUs (Intel Xeon).", "r²SCAN single point, 2 runs (23 atoms): 28 s (3×3×3 k-mesh, spin-polarised) and 34 s (5×5×5 k-mesh) on 4 vCPUs (Intel Xeon).", "r²SCAN relaxation (23 atoms, 3×3×3 k-mesh, 5 steps): 33 s on 4 vCPUs (Intel Xeon).", "r²SCAN single point with band energies, 3 runs (23 atoms, 3×3×3 k-mesh): from 9 s (bands at 22 k-points) to 16 s (bands at 18 k-points) on 16 vCPUs (Intel Xeon), summing to 34 s.", "Together these used 17 vCPU-minutes."]}}